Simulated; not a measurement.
{"formula": "BaTiO3", "space_group": "Amm2", "property": "point defect", "of": {"defect": "interstitial Ti"}, "method": {"name": "HSE06 supercell at one k-point, with the atoms relaxed from where r²SCAN left them after a search in PBEsol, and corrected for its size, with r²SCAN's changes of energy in a larger supercell of 130 atoms", "program": "VASP 6.6.1, with our DFT code for the band gap and the permittivities, and pydefect 0.10.1 for the correction", "known_error": "This sort of defect wasn't checked systematically, but donors' levels deeper than 0.1 eV were 0.3 eV from measured ones on average, and anion vacancies' 0.5 eV; those tests had no larger supercell and no relaxation in the hybrid."}, "notes": ["Charges from +4 to +2 were calculated, in a supercell of 60 atoms whose images lie 9.8 Å apart. There, at one mean-value k-point, away from Γ, VASP relaxed 17 defect structures with PBEsol, and then, with r²SCAN, the best at each charge that the defect held. A relaxation stops, often at its first step in the second functional, once it is predicted to gain under 4 meV more in the first or 8 meV in the second, and that gain is counted. One that runs out of steps may have up to 50 meV left. The size correction (after Kumagai and Oba) uses a static permittivity taken as 22 to over 200 by axis. In our DFT code's perturbation theory with r²SCAN a polar vibration is imaginary, at 74i cm⁻¹, so the crystal has no static permittivity of its own, and that vibration is taken as real and very soft.", "Where Ti has a partly filled d or f shell, its levels are less sure, since its starting structures and spins are r²SCAN's, and a hybrid too can misplace such a shell.", "Each charge's spin was chosen in PBEsol, at a k-point that splits degenerate levels, so a higher one may be the true one. Only its likeliest places were calculated, so a lower one may have been missed. Only the nearest neighbours are listed, so longer bonds may be left out.", "In such a compound of Ti, HSE06's gap may be too wide as well as too narrow, and the levels' depths err with it.", "The remaining notes are on the crystal's structure and ground state.", "The gap in r²SCAN is typically 20 to 30% too narrow, by our tests."], "caution": "Some of these results are doubtful; see the notes after them.", "structure": {"cell": {"a": 3.963, "b": 5.716, "c": 5.749}, "sites": [["Ba", "2a", 0, 0, 0], ["Ti", "2b", 0.5, 0, 0.4844], ["O", "2a", 0, 0, 0.5181], ["O", "4e", 0.5, 0.243, 0.2713]], "relaxed_in": "r²SCAN", "starting_structure": "a measured one from the Crystallography Open Database"}, "values": {"host_band_gap_eV": 3.92, "stable_charges": null, "transition_levels": [{"charges": "+4/+3", "above_valence_band_eV": 2.21, "below_conduction_band_eV": 1.71}, {"charges": "+3/+2", "above_valence_band_eV": 3.82, "below_conduction_band_eV": 0.09}, {"charges": "+2/+1", "above_valence_band_eV": null, "below_conduction_band_eV": null}, {"charges": "+1/0", "above_valence_band_eV": null, "below_conduction_band_eV": null}], "capture_of_a_carrier": {"charge_before": 3, "captures": "hole", "zero_phonon_line_eV": 2.21, "relaxation_energy_eV": 0.84, "mean_phonon_energy_meV": null, "huang_rhys_factor": null, "classical_barrier_to_nonradiative_capture_eV": null, "emission_peak_if_radiative_eV": 1.37, "emission_width_at_300_K_eV": 0.61}}, "ground_state": {"method": "r²SCAN", "program": "our DFT code", "energy_above_hull_meV_per_atom": 0, "magnetic_order": "none"}, "notes_on_the_results": {"notes": ["By its imaginary polar vibration the perfect crystal would distort at 0 K, and these numbers are for the undistorted form.", "VASP then relaxed the perfect cell and three of the defect's structures in HSE06, on the same lattice. The perfect cell's atoms moved by up to 0.03 Å, which gained 0.11 eV, and the defect's structures were given the same moves beforehand. The valence-band top is the perfect cell's highest level, moved by r²SCAN's step from its k-point to the true top. The gap of 3.92 eV is HSE06's by our DFT code on r²SCAN's structure, plus the 0.17 eV by which relaxing widened it at the cell's k-point.", "With r²SCAN, VASP also relaxed the states that are stable or nearly so in a larger supercell, of 130 atoms whose images lie 12.6 Å apart, and corrected them likewise. That changed their energies by +0.02 eV at +4, +0.04 eV at +3 and −0.30 eV at +2. HSE06 wasn't run in that cell, and its energies at those charges are given the same changes.", "As the Fermi level rises through the gap, the defect's charge seems to go from +4 to +3, then +2, then +1, then 0. (+4/+3) lies 2.21 eV above the valence-band top and 1.71 eV below the conduction-band bottom. (+3/+2) lies 3.82 eV above the valence-band top and 0.09 eV below the conduction-band bottom. (+2/+1) isn't settled: at a charge of +1, its electron might trap itself in so polar a crystal, and no distortion that would trap it was calculated. (+1/0) isn't settled: at a charge of +1, its electron might trap itself in so polar a crystal, and no distortion that would trap it was calculated. It isn't known whether the defect can turn negative.", "Counting from the valence-band top, the study from r²SCAN's energies, in HSE06's gap of 3.75 eV on r²SCAN's structure, has (+4/+3) at 2.37 eV; (+3/+2) at 3.67 eV; (+2/+1) not settled; (+1/0) not settled. Not all of that study's levels are settled.", "At a charge of +4, it has 5 O at 1.78 to 2.14 Å, and one O atom has moved 0.8 Å towards it. At a charge of +3, with one unpaired electron and 74% of the atoms' spin on one Ti, it has 4 O at 1.90 Å. At a charge of +2, it has 3 O at 1.84 to 2.01 Å.", "The defect's own relaxation in HSE06 gained 0.06 eV at +4, 0.04 eV at +3 and 0.05 eV at +2.", "At a charge of +3 the defect can capture a hole from the valence-band top, which frees 2.21 eV. The atoms then rearrange, by 25.4 amu^½ Å in mass-weighted distance, and give 0.84 eV to phonons, so the emission peaks at 1.37 eV. Of that relaxation, 0.43 eV is the correction for the cell's size, mostly for the ions' polarisation beyond it. The motion and its forces are only those within the cell. An atom moves by 1.5 Å or more, so that distance is too long if a like site lies nearer. By the forces that set off that motion, the phonons' mean energy is 71 meV, and so the Huang–Rhys factor is 12. That makes the band 0.57 eV wide at half its height in the cold, and 0.61 eV at 300 K. The two states' parabolas cross 0.56 eV up, which is the classical barrier to capture without light. Any error in HSE06's gap passes into these energies. One pair of parabolas doesn't describe so long a move, so the phonons' energy, the Huang–Rhys factor and the barrier can't be trusted. In our one test, HSE06 put the emission of C in GaN 0.6 eV too low."]}, "run_times": {"this_property": ["Our DFT code, r²SCAN single point, 2 runs (5 atoms): 5 s (128 k-points) and 9 s (600 k-points) on 4 vCPUs (AMD EPYC).", "Our DFT code, HSE06 single point with band energies (5 atoms, 128 k-points, bands at 1 k-point): 14 s on 16 vCPUs (AMD EPYC).", "Our DFT code, r²SCAN single point with band energies (5 atoms, 250 k-points, bands at 4 k-points): 5 s on 4 vCPUs (AMD EPYC).", "Our DFT code, r²SCAN DFPT Γ-point phonons, permittivity and Born charges with their ground state (5 atoms, 128 k-points, further k-points of its own for the field's response): 18 s on 4 vCPUs (AMD EPYC).", "pydefect, finite-size charge corrections, 28 runs: 2 to 4 s each on 4 vCPUs, summing to 77 s.", "Its runs, timed or not, include those on the perfect crystal, and the semilocal search for the defect's structures."]}}